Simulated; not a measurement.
{"formula": "PtAu2Bi6", "space_group": "P-31m", "property": "electric field gradients and quadrupole couplings", "method": {"name": "r²SCAN+rVV10", "program": "dft", "known_error": "These runs use's own PAW data, which differ from the ground state's."}, "notes": ["Spin–orbit coupling is left out, which can move the gradients at and beside Pt, Au and Bi. In our tests it moved some heavy elements' by next to nothing, and Bi's in Bi₂Se₃ by over half."], "caution": "Some of these results are doubtful; see the notes after them.", "values": {"sites": {"Pt": {"Vzz_1e21_V_per_m2": null}, "Au": {"Vzz_1e21_V_per_m2": -2.58, "asymmetry": 0.0, "isotope": "197Au", "quadrupole_coupling_size_MHz": 34.1, "highest_NQR_line_MHz": 17.0}, "Bi": {"Vzz_1e21_V_per_m2": -11.5, "asymmetry": 0.05, "Vzz_axis": "towards a neighbouring Pt", "isotope": "209Bi", "quadrupole_coupling_size_MHz": 117, "highest_NQR_line_MHz": 19.6}}}, "structure": {"cell": {"a": 7.177, "c": 5.704}, "sites": [["Pt", "1a", 0, 0, 0], ["Au", "2d", "1/3", "2/3", 0.5], ["Bi", "6k", 0.3536, 0, 0.2109]], "relaxed_in": "r²SCAN+rVV10", "starting_structure": "a calculated one from the Alexandria database"}, "ground_state": {"method": "r²SCAN+rVV10", "program": "dft", "energy_above_hull_meV_per_atom": 65, "magnetic_order": "none"}, "notes_on_the_results": {"notes": ["The gradients are for atoms at rest. Vzz is the tensor's principal value of largest size. A coupling is the size of eQVzz/h, for the isotope's tabulated quadrupole moment Q (Stone, IAEA, INDC(NDS)-0833, 2021, and for Bi arXiv:2503.19488).", "In 10²¹ V/m², Vzz comes out as −0.78 (asymmetry 0.00) at Pt. That isn't given as a value, since it changes much with the k-points.", "Among the atoms of Bi, Vzz lies along 3 different directions.", "By Löwdin's projections in the DFT code, Bi's p orbital along the axis of Vzz holds 1.09 electrons, and the two across it 1.05 each on average. These counts move charge from anions to cations, so they compare only between sites with like neighbours, and to about 0.03 electron. In our tests an imbalance of under 0.2 electron followed the gradient poorly.", "The gradient at Au is less sure than the known error says. Those of linear gold(I) were 11 to 38% too small, and those of square-planar gold(III) up to 1.9 mm/s off, most of all where the measured one is near zero.", "At Au, a coarser mesh of k-points may change the gradient by up to a quarter, or by 0.04 × 10²¹ V/m² where it is small."]}, "run_times": {"this_property": ["r²SCAN+rVV10 single point with electric field gradients (9 atoms, 2,160 k-points): 2.4 min on 4 vCPUs (Intel Xeon).", "r²SCAN+rVV10 single point with electric field gradients on a coarser k-mesh as a check (9 atoms, 891 k-points): 52 s on 4 vCPUs (Intel Xeon).", "r²SCAN+rVV10 single point (9 atoms, 441 k-points): 14 s on 16 vCPUs (AMD EPYC).", "Together these used 17 vCPU-minutes."]}}